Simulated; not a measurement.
{"formula": "GaTe", "space_group": "R-3m", "property": "band gap under pressure", "method": {"name": "r²SCAN+rVV10, from cells of slightly less and more volume with the shape and atoms relaxed, at 0 K", "program": "dft", "known_error": "In our tests of r²SCAN on nine mostly stiff crystals without moments, the gap's dE/d ln V was on average 1.0 eV from the measured one and its dE/dP 7 meV per GPa, though a soft crystal's error per GPa can be many times that."}, "notes": ["Its molecules, chains or layers are only weakly bound to one another, so the modulus, and any slope per GPa, is rough.", "The slopes leave out spin–orbit coupling, which can change them."], "caution": "Some of these results are doubtful; see the notes after them.", "structure": {"cell": {"a": 4.083, "c": 25.264}, "sites": [["Ga", "6c", 0, 0, 0.0478], ["Te", "6c", 0, 0, 0.2361]], "relaxed_in": "r²SCAN+rVV10", "starting_structure": "a guess, made by putting other elements into another crystal's structure, and relaxing or resizing it with learned potentials"}, "values": {"gap_slope_with_pressure_meV_per_GPa": -218, "gap_slope_with_log_volume_eV": 5.09, "least_direct_gap_slope_with_log_volume_eV": 0.4, "hydrostatic_bulk_modulus_GPa": 23.4}, "measured": ["Measured on GaTe (C2/m): bulk modulus 30 GPa (lattice constants under pressure).", "Measured on GaTe (C2/m): bulk modulus 36.1 GPa (high-pressure diffraction)."], "ground_state": {"method": "r²SCAN+rVV10", "program": "dft", "energy_above_hull_meV_per_atom": 6, "band_gap_eV": 0.4, "band_gap_with_spin_orbit_eV": 0.32, "magnetic_order": "none"}, "notes_on_the_results": {"notes": ["With 2% less and more volume (steps of 0.02 in ln V), and the shape and atoms relaxed, the pressure changes by +0.52 and −0.42 GPa, which is a bulk modulus of 23.4 GPa. Each 1% of volume changes a by 0.18% and c by 0.65%.", "The r²SCAN+rVV10 gap changes by −103 meV when squeezed and by +101 meV when stretched, so dE/d ln V is 5.09 eV and dE/dP is −218.0 meV per GPa.", "The least direct gap changes by −8 meV when squeezed and by +8 meV when stretched, so its dE/d ln V is 0.40 eV and its dE/dP is −17.2 meV per GPa.", "A slope of under 1 eV in the volume is within the method's error, so even its sign is unsure.", "The remaining notes are on the crystal's structure and ground state.", "The crystal lies 6 meV per atom above another structure of this formula, a measured one (COD 2107252) in space group C2/m.", "In r²SCAN+rVV10, a gap as narrow as this crystal's is often half the real one, or less."]}, "run_times": {"this_property": ["r²SCAN+rVV10 relaxation in a fixed cell, 7 runs (4 atoms, 392 k-points): from 8 s (1 step) to 12 s (4 steps) on 4 vCPUs (AMD EPYC), summing to 74 s.", "r²SCAN+rVV10 single point with band energies, 3 runs (4 atoms, 242 k-points, bands at 39 k-points): 7 to 9 s each on 4 vCPUs (AMD EPYC), summing to 23 s.", "Together these used 6.5 vCPU-minutes."]}}